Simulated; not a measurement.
{"formula": "Cs2KPu3O12", "space_group": "R-3m", "property": "magnetic ordering temperature, exchange couplings and magnons", "method": {"name": "r²SCAN+U (U = 1 eV on Pu) fit to collinear orders' energies, with a classical Monte Carlo", "program": "The DFT code and UppASD 6.0.2", "known_error": "Our tests had too few crystals with such spins to give its error."}, "notes": ["These values belong to the calculated collinear order, which may well not be the real one, and another order would have others.", "The couplings are from the energies of collinear orders, with the relaxed crystal held. 14 runs were made, in cells of up to 36 atoms. The k-meshes have 15 to 27 points.", "The Curie–Weiss temperature is much rougher than an ordering temperature, and can have the wrong sign where couplings compete.", "With the same couplings, quantum spins S would have mean-field and Curie–Weiss temperatures (S + 1)/S times as large as these classical ones.", "With a U the couplings and magnons may still be too strong. Classical spins order too low, which can hide that in the temperature.", "The remaining notes are on the crystal's structure and ground state.", "With spin–orbit coupling a gap in r²SCAN+U is usually too narrow, so it needn't be nearer the real one than the gap without.", "r²SCAN+U can choose the wrong magnetic order, or give one to a crystal that really has none."], "caution": "Some of these results are doubtful; see the notes after them.", "values": {"curie_temperature_K": null}, "structure": {"cell": {"a": 7.981, "c": 18.101}, "sites": [["Cs", "6c", 0, 0, 0.3941], ["K", "3a", 0, 0, 0], ["Pu", "9d", 0.5, 0, 0.5], ["O", "18h", 0.1274, 0.8726, 0.1493], ["O", "18h", 0.1434, 0.8566, 0.7359]], "relaxed_in": "r²SCAN+U (U = 1 eV on Pu)", "starting_structure": "a calculated one from the Alexandria database"}, "ground_state": {"method": "r²SCAN+U", "program": "dft", "energy_above_hull_meV_per_atom": 32, "magnetic_order": "ferrimagnetic", "kind_of_order_is_decided_in_this_method": false}, "notes_on_the_results": {"notes": ["Because of the f moments of Pu, none of the figures below is given as a value.", "They are fitted to E = −Σ J e·e over pairs of unit vectors, so a positive J favours parallel spins. There are 7 couplings, out to 8.0 Å, which take in those of longer bonds. Of the couplings, 4 are too small to tell from none, and taken as none. The fit misses the energies by 0.00 meV per spin, where those energies span 9.5 meV per spin. The spins are Pu 1.0 μB, by the orders' net moments. Spin–orbit coupling is left out, and the functional describes the f moments of Pu badly, so what follows may be far from the truth.", "The chief couplings in meV, each with the first atom's number of such neighbours and how their spins lie: Pu–Pu −3.56 (4 at 3.99 Å, 67% opposed), −0.01 (4 at 6.46 Å, 67% opposed), +0.17 (4 at 7.98 Å, parallel).", "All of one atom's couplings add up to: Pu +5.43 meV. In such a sum each counts as positive where it favours this order. In the model, parallel spins lie 9.5 meV per spin above this order, with the structure held.", "Cooled in UppASD, the model ends in a spiral or canted state, 1.2 meV per spin below this order. That gain is 30.4% of the cooled state's energy. In that state the Pu–Pu pairs at 3.99 Å that are parallel in this order have a mean cosine of −0.50, and the Pu–Pu pairs at 3.99 Å that are opposed in this order have a mean cosine of −0.50.", "In a classical Monte Carlo (UppASD) the cooled state orders at 4.8 K, against 30 K in mean field. That state isn't the collinear order that was calculated. In one direction its order has next to no stiffness, since its layers or chains are hardly coupled or since couplings cancel, and a lone layer or chain of such spins never quite orders. So the Monte Carlo's figure is only an estimate: the temperature at which the order spreads across the finite sample that was simulated, or across one of its layers. Whether and where the real crystal orders would depend on its anisotropy and on quantum fluctuations, which are left out. The Curie–Weiss temperature is −53 K for these classical spins. In a ferrimagnet the Curie–Weiss temperature describes only the susceptibility far above the transition, and says little about the transition itself.", "The remaining notes are on the crystal's structure and ground state.", "The ground state's moments on plutonium are the spins alone, without the orbital moments that spin–orbit coupling brings. The real moments on plutonium, and their order, may be quite different, or they may vanish.", "The magnetic order is undecided, since the lowest states are too close to rank with confidence."]}, "run_times": {"this_property": ["r²SCAN+U single point, 4 runs (spin-polarised): from 51 s (18 atoms, 3×3×3 k-mesh) to 2.5 min (36 atoms, 16 k-points) on 4 vCPUs (Intel Xeon), summing to 6.6 min.", "r²SCAN+U single point, 10 runs (36 atoms, spin-polarised): from 46 s (16 k-points) to 3.4 min (18 k-points) on 16 vCPUs, summing to 16 min.", "UppASD, classical Heisenberg Monte Carlo temperature scan with the model's ground state (3 spins and 18 couplings per cell, supercells of some thousands of spins): 51 s on 16 vCPUs (AMD EPYC).", "Together these used 5.0 vCPU-hours."]}}